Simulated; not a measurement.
{"formula": "Ba2Cu2ZrSe5", "space_group": "C2/m", "property": "band gap under pressure", "method": {"name": "r²SCAN+rVV10, from cells of slightly less and more volume with the shape and atoms relaxed, at 0 K", "program": "dft", "known_error": "In our tests of r²SCAN on nine mostly stiff crystals without moments, the gap's dE/d ln V was on average 1.0 eV from the measured one and its dE/dP 7 meV per GPa, though a soft crystal's error per GPa can be many times that."}, "notes": ["The remaining notes are on the crystal's structure and ground state.", "r²SCAN+rVV10 puts Cu's and Ag's filled d levels too high, so such a compound's gap is typically 0.6 to 1.1 eV too narrow, and can close."], "structure": {"cell": {"a": 14.056, "b": 4.104, "c": 9.487, "beta": 115.69}, "sites": [["Ba", "4i", 0.1762, 0, 0.7016], ["Cu", "4i", 0.4505, 0, 0.7167], ["Zr", "2a", 0, 0, 0], ["Se", "2d", 0, 0.5, 0.5], ["Se", "4i", 0.1459, 0, 0.3031], ["Se", "4i", 0.3852, 0, 0.0521]], "relaxed_in": "r²SCAN+rVV10", "starting_structure": "a calculated one, made by putting other elements into a structure from the Materials Project or the Crystallography Open Database and relaxing it with the learned potential PET-OMat"}, "values": {"gap_slope_with_pressure_meV_per_GPa": -38.9, "gap_slope_with_log_volume_eV": 2.07, "least_direct_gap_slope_with_log_volume_eV": 1.55, "hydrostatic_bulk_modulus_GPa": 53.3}, "ground_state": {"method": "r²SCAN+rVV10", "program": "dft", "energy_above_hull_meV_per_atom": 0, "band_gap_eV": 0.13, "magnetic_order": "none"}, "notes_on_the_results": {"notes": ["With 1% less and more volume (steps of 0.01 in ln V), and the shape and atoms relaxed, the pressure changes by +0.54 and −0.52 GPa, which is a bulk modulus of 53.3 GPa. Each 1% of volume changes a by 0.34%, b by 0.27% and c by 0.38%, and the angles too.", "The r²SCAN+rVV10 gap changes by −21 meV when squeezed and by +20 meV when stretched, so dE/d ln V is 2.07 eV and dE/dP is −38.9 meV per GPa.", "The least direct gap changes by −16 meV when squeezed and by +15 meV when stretched, so its dE/d ln V is 1.55 eV and its dE/dP is −29.2 meV per GPa."]}, "run_times": {"this_property": ["r²SCAN+rVV10 relaxation in a fixed cell, 7 runs (10 atoms, 189 k-points): from 13 s (1 step) to 32 s (4 steps) on 16 vCPUs (AMD EPYC), summing to 2.7 min.", "r²SCAN+rVV10 single point with band energies, 3 runs (10 atoms, 108 k-points, bands at 141 k-points): 16 to 19 s each on 16 vCPUs (AMD EPYC), summing to 52 s.", "Together these used 57 vCPU-minutes."]}}